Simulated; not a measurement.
{"formula": "Cs4CoCl6", "space_group": "Cc", "property": "magnetic ordering temperature, exchange couplings and magnons", "method": {"name": "r²SCAN+U+rVV10 (U = 2.3 eV on Co) fit to collinear orders' energies, with a classical Monte Carlo", "program": "The DFT code and UppASD 6.0.2", "known_error": "On oxides and fluorides with a U it was mostly too low, and came within a quarter of the measured ordering temperature for 7 of 9 in our first test but only 1 of 11 in a second, where it gave 0.1 to 2 times the measured one, and it was far too high for a ferromagnetic iodide."}, "notes": ["These values belong to the calculated collinear order, which may well not be the real one, and another order would have others.", "The couplings are from the energies of collinear orders, with the relaxed crystal held. 12 runs were made, in cells of up to 44 atoms. The k-meshes have 6 to 15 points.", "The model leaves out anisotropy, which can hold a collinear order against a small gain.", "The Curie–Weiss temperature is much rougher than an ordering temperature, and can have the wrong sign where couplings compete.", "A coupling's neighbours are the number of such pairs that an atom of its first site has, on average.", "With the same couplings, quantum spins S would have mean-field and Curie–Weiss temperatures (S + 1)/S times as large as these classical ones.", "With a U the couplings and magnons may still be too strong. Classical spins order too low, which can hide that in the temperature.", "The remaining notes are on the crystal's structure and ground state.", "In our tests on five chlorides and bromides, the gap in r²SCAN with a U was up to 1.5 eV too narrow.", "r²SCAN+U+rVV10 can choose the wrong magnetic order, or give one to a crystal that really has none."], "caution": "Some of these results are doubtful; see the notes after them.", "values": {"curie_temperature_K": null, "mean_field_temperature_K": null, "curie_weiss_temperature_K": -3.0, "model_keeps_the_order": false, "magnon_bandwidth_meV": null, "mean_spins_with_what_they_induce_μB": {"Co": 3.0}, "chief_couplings": [{"pair": "Co–Co", "distance_Å": 6.94, "neighbours": 2, "J_meV": -0.39}, {"pair": "Co–Co", "distance_Å": 7.74, "neighbours": 2, "J_meV": 0.0}, {"pair": "Co–Co", "distance_Å": 9.32, "neighbours": 2, "J_meV": 0.0}]}, "structure": {"cell": {"a": 13.837, "b": 6.943, "c": 17.281, "beta": 103.63}, "sites": [["Cs", "4a", 0, 0.2449, 0], ["Cs", "4a", 0.0022, 0.2341, 0.3221], ["Cs", "4a", 0.1647, 0.2452, 0.7091], ["Cs", "4a", 0.3282, 0.2403, 0.0691], ["Co", "4a", 0.2932, 0.2522, 0.3082], ["Cl", "4a", 0.0453, 0.2589, 0.5196], ["Cl", "4a", 0.1685, 0.2561, 0.1941], ["Cl", "4a", 0.2627, -0.0095, 0.8856], ["Cl", "4a", 0.2917, 0.5206, 0.3808], ["Cl", "4a", 0.365, 0.2659, 0.6329], ["Cl", "4a", 0.4477, 0.2275, 0.2826]], "relaxed_in": "r²SCAN+U+rVV10 (U = 2.3 eV on Co)", "starting_structure": "a calculated one from the Alexandria database"}, "ground_state": {"method": "r²SCAN+U+rVV10", "program": "dft", "energy_above_hull_meV_per_atom": 66, "magnetic_order": "ferromagnetic", "kind_of_order_is_decided_in_this_method": false}, "notes_on_the_results": {"notes": ["They are fitted to E = −Σ J e·e over pairs of unit vectors, so a positive J favours parallel spins. There are 5 couplings, out to 9.3 Å, which take in those of longer bonds. Of the couplings, 2 are too small to tell from none, and taken as none. The fit misses the energies by 0.00 meV per spin, where those energies span 0.79 meV per spin. One of the orders lies 0.78 meV per spin below the calculated order.", "All of one atom's couplings add up to: Co −0.78 meV.", "Cooled in UppASD, the model ends in a spiral or canted state, 0.79 meV per spin below this order. In that state the Co–Co pairs at 6.94 Å that are parallel in this order have a mean cosine of −1.00, and the Co–Co pairs at 7.74 Å that are parallel in this order have a mean cosine of −0.74.", "In a classical Monte Carlo (UppASD) the cooled state orders at 0.25 K, against 3.1 K in mean field. Since that state isn't the collinear order that was calculated, neither of its temperatures is given as a value. Its couplings of over a twentieth of the strongest join the spins only into chains. The Monte Carlo's figure then rests on what little holds the order together, and on the shape of the sample that was simulated, so it isn't given as a value. Whether and where the real crystal orders would also depend on quantum fluctuations and on the anisotropy, which is left out.", "The remaining notes are on the crystal's structure and ground state.", "The crystal's relaxation moved far from the starting structure.", "The magnetic order is undecided, since the lowest states are too close to rank with confidence."]}, "run_times": {"this_property": ["r²SCAN+U+rVV10 single point, 12 runs (spin-polarised): from 21 s (22 atoms, 15 k-points) to 82 s (44 atoms, 10 k-points) on 16 vCPUs (Intel Xeon), summing to 8.5 min.", "UppASD, classical Heisenberg Monte Carlo temperature scan with the model's ground state (2 spins and 6 couplings per cell, supercells of some thousands of spins): 36 s on 16 vCPUs (AMD EPYC).", "Together these used 2.4 vCPU-hours."]}}